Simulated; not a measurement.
{"formula": "BaSrO2", "space_group": "R-3m", "property": "point defect", "of": {"defect": "Fe on Sr's site"}, "method": {"name": "HSE06 supercell at one k-point, with the atoms held where r²SCAN left them after a search in PBEsol, and corrected for its size", "program": "VASP 6.6.1, with our DFT code for the band gap and the permittivities, and pydefect 0.10.1 for the correction", "known_error": "Twelve levels of V to Ni in five semiconductors, none an oxide or halide, lay 0.2 eV too near the valence band on average and up to 0.75."}, "notes": ["Charges from +4 to −2 were calculated, in a supercell of 48 atoms whose images lie 10.0 Å apart. There, at one mean-value k-point, away from Γ, VASP relaxed 41 defect structures with PBEsol, and then, with r²SCAN, the best at each charge that the defect held. A relaxation stops, often at its first step in the second functional, once it is predicted to gain under 4 meV more in the first or 8 meV in the second, and that gain is counted. One that runs out of steps may have up to 50 meV left. The size correction (after Kumagai and Oba) uses a static permittivity of 28 to 29 by axis.", "Where Fe has a partly filled d or f shell, its levels are less sure, since its structures and spins come from semilocal functionals, and a hybrid too can misplace such a shell.", "An electron that might trap itself beside it wasn't sought. Only the nearest neighbours are listed, so longer bonds may be left out.", "The remaining notes are on the crystal's structure and ground state.", "The gap in r²SCAN is typically 20 to 30% too narrow, by our tests."], "caution": "Some of these results are doubtful; see the notes after them.", "structure": {"cell": {"a": 3.775, "c": 18.621}, "sites": [["Ba", "3a", 0, 0, 0], ["Sr", "3b", 0, 0, 0.5], ["O", "6c", 0, 0, 0.2448]], "relaxed_in": "r²SCAN", "starting_structure": "a calculated one from the Materials Project"}, "values": {"host_band_gap_eV": 4.0, "stable_charges": [2, 1, 0], "transition_levels": [{"charges": "+2/+1", "above_valence_band_eV": 0.7, "below_conduction_band_eV": 3.3}, {"charges": "+1/0", "above_valence_band_eV": 2.31, "below_conduction_band_eV": 1.69}]}, "ground_state": {"method": "r²SCAN", "program": "our DFT code", "energy_above_hull_meV_per_atom": 23, "magnetic_order": "none"}, "notes_on_the_results": {"notes": ["VASP then ran HSE06 on eight of the defect's structures and on the perfect cell, with the atoms held. Those are the states that were stable in r²SCAN or might become so, with any other spin that lay lowest in PBEsol but that neither of the two could hold, and the hybrid hasn't tested any other charge. The valence-band top is the perfect cell's highest level, moved by r²SCAN's step from its k-point to the true top, and the gap of 4.0 eV is HSE06's by our DFT code.", "As the Fermi level rises through the gap, the defect's charge goes from +2 to +1, then 0. (+2/+1) lies 0.70 eV above the valence-band top and 3.30 eV below the conduction-band bottom. (+1/0) lies 2.31 eV above the valence-band top and 1.69 eV below the conduction-band bottom. No negative state was found to be stable in the gap (though the crossing (0/−1) lies only 0.18 eV inside the conduction band).", "Counting from the valence-band top, the study from r²SCAN's energies, in the same gap, has (+4/+3) at 0.13 eV; (+3/+2) at 0.51 eV; (+2/+1) at 1.31 eV; (+1/0) at 2.56 eV; (0/−1) at 3.95 eV.", "At a charge of 0, with four unpaired electrons and 92% of the atoms' spin on one Fe, it has 3 O at 1.92 Å, where Sr had 6 O at 2.62 Å (of which 3 O are now 3.60 to 3.66 Å away), and lies 1.1 Å off the site. At a charge of +1, with five unpaired electrons and 85% of the atoms' spin on one Fe, it has 4 O at 1.96 Å, where Sr had 6 O at 2.62 Å (of which 2 O are now 3.47 Å away), and lies 0.7 Å off the site, and 2 O atoms have moved 0.8 Å towards the defect's site. At a charge of +2, with four unpaired electrons and 89% of the atoms' spin on one Fe, it has 4 O at 1.81 to 1.86 Å, where Sr had 6 O at 2.62 Å (of which 2 O are now 3.48 Å away), and lies 0.7 Å off the site, and 2 O atoms have moved 0.9 Å towards the defect's site.", "At a charge of +3, HSE06 leaves a force of 1.1 eV/Å, net of any in the perfect cell, on an atom of a localised state that misses being stable by 0.01 eV, so that state might gain up to some tenths of an eV by relaxing.", "In r²SCAN another spin lay about as low at a charge of +3. The hybrid may not have been run with that spin, so such a charge may be more stable than it seems here.", "HSE06 often makes so wide a gap too narrow, by a few tenths of an eV or, in the widest, by over 2 eV, so levels may lie further from one edge or both than is given, and one just inside the true gap may be missed.", "The remaining notes are on the crystal's structure and ground state.", "Learned potentials relaxed some other structures of this formula and put them higher, and DFT didn't calculate them, so one may still be lower."]}, "run_times": {"this_property": ["Our DFT code, r²SCAN single point (4 atoms, 108 k-points): 3 s on 4 vCPUs (Intel Xeon 6975P-C).", "Our DFT code, HSE06 single point (4 atoms, 64 k-points): 4 s on 16 vCPUs (AMD EPYC).", "Our DFT code, r²SCAN single point with band energies (4 atoms, 256 k-points, bands at 4 k-points): 4 s on 4 vCPUs (AMD EPYC 9R45).", "Our DFT code, r²SCAN DFPT Γ-point phonons, permittivity and Born charges with their ground state (4 atoms, 108 k-points, further k-points of its own for the field's response): 30 s on 4 vCPUs (Intel Xeon Platinum 8259CL).", "pydefect, finite-size charge corrections, 53 runs: 1 to 3 s each on 4 vCPUs, summing to 1.8 min.", "Its runs, timed or not, include those on the perfect crystal, and the semilocal search for the defect's structures."]}}